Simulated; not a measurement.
{"formula": "AuSbF6", "space_group": "Fm-3m", "property": "Seebeck coefficient against doping and temperature", "of": {"carriers": "holes"}, "method": {"name": "Boltzmann equation at a constant relaxation time, on HSE06's bands with spin–orbit coupling, as our own script fitted them to its levels and r²SCAN's", "program": "The DFT code and BoltzTraP2 26.3.1", "known_error": "In our tests on 16 doped crystals with gaps under 1 eV in r²SCAN, it missed 66 measured coefficients by 20 μV/K in the median, and nine in ten by under 70."}, "notes": ["BoltzTraP2 interpolated the bands from 46 k-points that symmetry leaves distinct, and misses further points near the edges by about 1 meV.", "Each mass is that of one parabolic band with as many holes and the same conductivity or Seebeck coefficient.", "While one sign of carrier conducts, the coefficient depends on how the relaxation time changes with energy, and not on its length. The second set of values has scattering in proportion to the density of states, which in doped crystals missed measurements by more, nearly always falling short, and sometimes had the wrong sign.", "Doping only moves the Fermi level in the static crystal's bands, which is crude at 10²¹ per cm³. Phonon drag and polarons are left out, and whether the crystal can be so doped or so heated isn't calculated.", "The remaining notes are on the crystal's structure and ground state.", "With spin–orbit coupling a gap in r²SCAN is usually too narrow, so it needn't be nearer the real one than the gap without."], "caution": "Some of these results are doubtful; see the notes after them.", "values": {"net_doping_per_cm3": [1e+18, 1e+19, 1e+20, 1e+21], "seebeck_coefficient_microvolt_per_K": {"300 K": [783, 585, 386, 187], "600 K": [823, 625, 426, 226], "900 K": [843, 646, 447, 247]}, "seebeck_coefficient_with_scattering_by_density_of_states_microvolt_per_K": {"300 K": [773, 575, 376, 178], "600 K": [821, 622, 424, 224], "900 K": [765, 653, 455, 256]}, "conductivity_over_relaxation_time_1e18_per_ohm_m_s": {"300 K": [0.008, 0.08, 0.79, 7.7], "600 K": [0.0062, 0.062, 0.62, 5.9], "900 K": [0.0049, 0.049, 0.49, 4.6]}, "fermi_level_below_the_valence_band_top_eV": {"300 K": [-0.18, -0.13, -0.07, 0.0], "600 K": [-0.41, -0.29, -0.17, -0.05], "900 K": [-0.65, -0.47, -0.29, -0.11]}, "conductivity_mass_in_electron_masses": {"300 K": [3.5, 3.5, 3.6, 3.7], "600 K": [4.6, 4.6, 4.6, 4.8], "900 K": [5.8, 5.8, 5.8, 6.1]}, "seebeck_mass_in_electron_masses": {"300 K": [9.4, 9.4, 9.4, 8.6], "600 K": [6.4, 6.4, 6.4, 6.0], "900 K": [5.0, 5.0, 5.0, 4.7]}, "highest_power_factor_over_relaxation_time_1e10_W_per_m_K2_s": {"300 K": 27, "600 K": 30, "900 K": 28}, "doping_at_that_power_factor_per_cm3": {"300 K": 1e+21, "600 K": 1e+21, "900 K": 1e+21}, "seebeck_coefficient_at_that_power_factor_microvolt_per_K": {"300 K": 187, "600 K": 226, "900 K": 247}, "gap_of_these_bands_eV": 1.7}, "structure": {"cell": {"a": 8.735}, "sites": [["Au", "4a", 0, 0, 0], ["Sb", "4b", 0.5, 0.5, 0.5], ["F", "24e", 0.2821, 0, 0]], "relaxed_in": "r²SCAN", "starting_structure": "a calculated one from the Alexandria database"}, "ground_state": {"method": "r²SCAN", "program": "dft", "energy_above_hull_meV_per_atom": 83, "magnetic_order": "none"}, "notes_on_the_results": {"notes": ["The bands are r²SCAN's, corrected by a fit to HSE06's own levels at 50 k-points. Near the edges the fit misses a point that is left out of it by about 1 meV, on average.", "The bands have a gap of 1.70 eV, against a gap of 0.45 eV in r²SCAN with spin–orbit coupling.", "Within 0.3 eV of their top, the valence bands have maxima at X (one valley) and at Γ (one valley, 0.01 eV lower). Valleys with a barrier of under 15 meV between them count as one.", "At 900 K and light doping, the undoped crystal's own electrons and holes shrink the second set's values, which then hang on the gap.", "The highest power factor is sought among the dopings of 10¹⁷ to 10²¹ per cm³ that give the coefficient the carriers' own sign, and leave the Fermi level within 0.5 eV of the gap. At 300, 600 and 900 K it is still rising at one of those limits.", "The remaining notes are on the crystal's structure and ground state.", "In our tests on compounds of Rh, Ir, Pd, Pt or Au with oxygen or a halogen, so narrow a gap in r²SCAN was typically 45 to 65% narrower than HSE06's, which may itself be too wide."]}, "run_times": {"this_property": ["r²SCAN+SOC single point with band energies, 3 runs (8 atoms, 5×5×5 k-mesh): from 11 s (bands at 4 k-points) to 15 s (bands at 16 k-points) on 4 vCPUs (Intel Xeon), summing to 40 s.", "r²SCAN+SOC single point with band energies (8 atoms, 5×5×5 k-mesh, bands at 56 k-points): 11 s on 16 vCPUs (AMD EPYC).", "Gaussian-process model of a hybrid's correction to the bands, 3 runs: 1 to 2 s each on 4 vCPUs (AMD EPYC), summing to 4 s.", "HSE06+SOC single point with band energies, 2 runs (8 atoms, 3×3×3 k-mesh, light settings): 38 s (bands at 27 k-points) and 44 s (bands at 19 k-points) on 16 vCPUs.", "BoltzTraP2, band interpolation and Boltzmann transport (8 atoms, 4 bands, 46 irreducible k-points): 3 s on 4 vCPUs (AMD EPYC).", "BoltzTraP2, band interpolation and search for valleys (8 atoms, 4 bands, 46 irreducible k-points): 3 s on 4 vCPUs (AMD EPYC).", "Together these used 28 vCPU-minutes."]}}